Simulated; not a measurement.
{"formula": "Mn12Ge5", "space_group": "R32", "property": "magnetic moments under pressure", "method": {"name": "r²SCAN, from cells of slightly less and more volume with the shape and atoms relaxed, at 0 K", "program": "dft", "known_error": "In our tests of r²SCAN on three strongly magnetic metals, the net moment's fall with pressure was within 12% of the measured one in two of them, but three times too small in YFe₂, and in 29 crystals whose d ln m/d ln V was 1 or more, another meta-GGA found no magnetic order in half, and typically differed by a factor of two in the rest."}, "notes": ["r²SCAN can give V, Cr or Mn moments that are too large, or that the real metal lacks, and may then make it far too soft. In one test, on ten metals in which a third or more of the atoms were of those elements and had at least 1 μB, three bulk moduli were 24 to 43% below the measured ones, and the rest within 18%.", "The remaining notes are on the crystal's structure and ground state.", "A non-collinear magnetic order, of which none was calculated, may be lower.", "r²SCAN can give a metal moments that are too large, or that the real one lacks, and can choose the wrong order.", "r²SCAN's large moments on Mn made several metals' volumes over 5% too large in our tests."], "caution": "The crystal's structure or ground state is in some doubt; see the notes after the results.", "values": {"log_moment_slope_with_log_volume": 0.79, "hydrostatic_bulk_modulus_GPa": 70.7}, "structure": {"cell": {"a": 7.159, "c": 16.929}, "sites": [["Mn", "3a", 0, 0, 0], ["Mn", "6c", 0, 0, 0.3819], ["Mn", "9e", 0.2445, 0, 0.5], ["Mn", "18f", 0.0309, 0.737, 0.7487], ["Ge", "6c", 0, 0, 0.1512], ["Ge", "9d", 0.3524, 0, 0]], "relaxed_in": "r²SCAN", "starting_structure": "a calculated one from the Open Quantum Materials Database"}, "ground_state": {"method": "r²SCAN", "program": "dft", "energy_above_hull_meV_per_atom": 27, "magnetic_order": "ferrimagnetic", "kind_of_order_is_decided_in_this_method": false}, "notes_on_the_results": {"notes": ["With 2% less and more volume (steps of 0.02 in ln V), and the shape and atoms relaxed, in the same magnetic order, the pressure changes by +1.49 and −1.34 GPa, which is a bulk modulus of 70.7 GPa. Each 1% of volume changes a by 0.27% and c by 0.46%.", "The integral of the spin density's size, which is 2.72 μB per atom, changes by −1.61% when squeezed and by +1.54% when stretched, so d ln m/d ln V is 0.79. The net moment changes by −0.235 and +0.284 μB per formula unit.", "The remaining notes are on the crystal's structure and ground state.", "The magnetic order is undecided, since the lowest states are too close to rank with confidence.", "In its magnetic order, a distortion shifts atoms by up to 0.05 Å, which is averaged out in the structure that is given."]}, "run_times": {"this_property": ["r²SCAN relaxation in a fixed cell, 5 runs (17 atoms, 7×7×7 k-mesh, spin-polarised): from 80 s (2 steps) to 3.3 min (5 steps) on 16 vCPUs, summing to 12 min."]}}